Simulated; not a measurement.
{"formula": "Ta4AlC3", "space_group": "P6_3/mmc", "property": "a calculation that gave no result", "of": "the optical frequencies, with the atoms that move in each", "method": {"name": "lattice dynamics at Γ, starting from the crystal as relaxed in vdW-DF-cx", "program": "VASP 6.6.1", "in_general": "The harmonic frequencies at the zone centre of the primitive cell are calculated in the ground state's own method and magnetic order, for a metal or an insulator. They leave out the longitudinal shift, anharmonicity and the rest of the zone, so they can't show that a crystal is stable. Against 15 or more crystals' measurements, r²SCAN's and HSE06's highest frequency was typically 2 or 3% off, more if soft. Our DFT code gives the force constants, or VASP the forces on displaced atoms, from which our own scripts take them. The scripts impose the crystal's symmetry and the acoustic sum rule, and find the modes.", "caveats": ["Two forms have this group. This is β, with some Ta in trigonal prisms of C, and α is calculated apart."]}, "notes": ["Its times may leave out other runs that it had begun."], "structure": {"cell": {"a": 3.08, "c": 24.583}, "sites": [["Ta", "4f", "1/3", "2/3", 0.0547], ["Ta", "4f", "1/3", "2/3", 0.6593], ["Al", "2c", "1/3", "2/3", 0.25], ["C", "2a", 0, 0, 0], ["C", "4e", 0, 0, 0.1102]], "relaxed_in": "vdW-DF-cx", "starting_structure": "a calculated one from the Materials Project"}, "notes_on_the_results": {"notes": ["VASP's energy converged, but its forces still moved by over 0.0005 eV/Å between restarts, which our script counted as an unconverged SCF. That test of ours is probably too strict here."]}, "run_times": {"this_calculation": ["VASP, vdW-DF-cx forces in one displaced cell for Γ phonons, 3 runs (16 atoms, 512 k-points): 7.1 to 14 min each on 16 vCPUs (AMD EPYC), summing to 31 min.", "VASP, vdW-DF-cx forces in one displaced cell for Γ phonons, with its SCF unconverged (16 atoms, 512 k-points): 19 min on 16 vCPUs (AMD EPYC).", "Together these used 13 vCPU-hours."]}}